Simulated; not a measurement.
{"formula": "CrBr3", "space_group": "R-3", "property": "Bader charges", "method": {"name": "r²SCAN+U+rVV10 (U = 1 eV on Cr), with Bader's analysis of the density", "program": "our DFT code", "known_error": "In our tests on over 100 crystals, our DFT code's and VASP's mean charges of an element differed by 0.01 e in the median, and by about 0.3 e at most, in perchlorates, where our DFT code's match a calculation with all the electrons."}, "notes": ["A Bader charge is not an oxidation state: in a salt it's usually smaller, and in an alloy it also counts how the atoms share the space.", "Our own script averages the atoms' charges, and gives any maximum of the density on a bond between two like atoms of a non-metal or metalloid to those atoms.", "The remaining notes are on the crystal's structure and ground state.", "In our tests on five chlorides and bromides, the gap in r²SCAN with a U was up to 1.5 eV too narrow.", "r²SCAN+U+rVV10 can choose the wrong magnetic order, or give one to a crystal that really has none."], "structure": {"cell": {"a": 6.34, "c": 18.343}, "sites": [["Cr", "6c", 0, 0, 0.1664], ["Br", "18f", -0.0184, 0.3159, 0.0883]], "relaxed_in": "r²SCAN+U+rVV10 (U = 1 eV on Cr)", "starting_structure": "a measured one from the Crystallography Open Database"}, "values": {"mean_charges_e": {"Cr": 1.48, "Br": -0.49}, "mean_basin_volumes_Å3": {"Cr": 10.1, "Br": 32.1}}, "ground_state": {"method": "r²SCAN+U+rVV10", "program": "our DFT code", "energy_above_hull_meV_per_atom": 0, "magnetic_order": "ferromagnetic"}, "run_times": {"this_property": ["Our DFT code, r²SCAN+U+rVV10 single point with Bader charges (8 atoms, 200 k-points, spin-polarised): 18 s on 16 vCPUs (AMD EPYC)."]}}